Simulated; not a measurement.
{"formula": "KPuCl6", "space_group": "C2/m", "property": "band gap", "method": {"name": "HSE06, without phonons or spin–orbit coupling", "program": "dft", "known_error": "We have no test on such magnets, and in our tests on four magnetic dioxides of actinides HSE06 missed the measured gap by 0.3 eV on average."}, "notes": ["Whether the gap is direct is judged in the zone of the magnetic cell, which is twice as large as the crystal's primitive cell and folds its bands.", "Spin–orbit coupling, which is left out, splits a partly filled f shell, and may change this gap markedly.", "The remaining notes are on the crystal's structure and ground state.", "A partly filled 5f shell has several states in r²SCAN, and a calculation can end in one that is up to 0.1 eV per atom above the lowest, with another gap and another ranking of the magnetic orders.", "r²SCAN puts the filled 5f levels of plutonium too high and the empty ones too low, so the real gap may be much wider than r²SCAN's, as it was by 1.5 to 2 eV in our tests of three dioxides.", "r²SCAN+rVV10 can choose the wrong magnetic order, or give one to a crystal that really has none."], "caution": "The crystal's structure or ground state is in some doubt; see the notes after the results.", "values": {"band_gap_eV": 1.8, "gap_type": "direct", "least_direct_gap_eV": 1.8, "band_gap_with_spin_orbit_eV": null}, "structure": {"cell": {"a": 7.97, "b": 9.751, "c": 6.204, "beta": 103.9}, "sites": [["K", "2a", 0, 0, 0], ["Pu", "2d", 0, 0.5, 0.5], ["Cl", "4i", 0.2121, 0, 0.5973], ["Cl", "8j", 0.1142, 0.3207, 0.7877]], "relaxed_in": "r²SCAN+rVV10", "starting_structure": "a calculated one from the Alexandria database"}, "ground_state": {"method": "r²SCAN+rVV10", "program": "dft", "energy_above_hull_meV_per_atom": 65, "band_gap_eV": 0.86, "band_gap_with_spin_orbit_eV": 1.02, "magnetic_order": "antiferromagnetic"}, "notes_on_the_results": {"notes": ["HSE06 with spin–orbit coupling isn't set up here for magnets. The change that the coupling makes in r²SCAN+rVV10 would leave a gap of 1.95 eV, but what it does to this partly filled shell there needn't hold in HSE06.", "The remaining notes are on the crystal's structure and ground state.", "The crystal's relaxation moved far from the starting structure.", "The crystal's strongest bonds, judged by their lengths, formed layers before its relaxation, and now form a three-dimensional network.", "The ground state's moments on plutonium are the spins alone, without the orbital moments that spin–orbit coupling brings. The real moments on plutonium, and their order, may be quite different, or they may vanish."]}, "run_times": {"this_property": ["HSE06 single point with band energies, 2 runs (16 atoms, 18 k-points, bands at 5 k-points, spin-polarised): 9.3 to 12 min each on 16 vCPUs (AMD EPYC).", "PBEsol+U single point, 2 runs (16 atoms, 9 k-points, spin-polarised): 14 to 15 s each on 4 vCPUs (AMD EPYC).", "PBEsol+U search for the lowest filling of the orbitals (16 atoms, 9 k-points, spin-polarised, light settings): 65 s on 4 vCPUs (AMD EPYC).", "Together these used 5.7 vCPU-hours."]}}